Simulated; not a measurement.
{"formula": "Cu4(PO4)3", "space_group": "C2/c", "property": "orbital make-up of the electronic states", "method": {"name": "r²SCAN, with Löwdin's projections of the states", "program": "our DFT code", "known_error": "In our tests on 61 crystals, our DFT code and VASP agreed within 0.05 eV on a centre and 1 point on a share nine times in ten, but another choice of orbitals often changes a share by 10 to 60% of itself, and typically moves a centre by 0.1 eV, or by 0.3 for an early metal's d and 0.7 for a metal's p."}, "notes": ["Our DFT code projects the states on free atoms' orbitals, made orthogonal by Löwdin's method, and our own script averages over energy, so counts and shares are approximate.", "A shell's centre is the mean energy of the middle 80% of its filled states, over all its element's atoms, and its marks are the means around their 10% and 90% points. Its count includes its share of the bonds, so a formally empty shell has one too.", "What a shell has below the lowest energy that is counted, as in the 2s bands of N, O and F, is left out, so its count can be short.", "Energies are from the Fermi level, and states are counted down to −12 eV. A shell may have gaps between its marks, so its centre is a mean and needn't be a level. Weight in a distant band can pull a mark far out, and the centre too.", "Densities of states are of both spins, and are converged to about 5%, except beside narrow peaks and in dips. Those at the Fermi level are averaged over about 0.1 eV, so beside a steep edge they take in its tail.", "The rest of the states lies in shells that aren't named, such as most elements' outer s, or in no orbital, as between the atoms. Most metals' empty p shells aren't projected on, so their neighbours' counts and shares take in part of that weight.", "The remaining notes are on the crystal's structure and ground state.", "Without a U, r²SCAN can turn an insulating oxide or halide with moments into a metal.", "r²SCAN can give a metal moments that are too large, or that the real one lacks, and can choose the wrong order."], "values": {"filled_shells": {"Cu 3d": {"electrons_per_atom": 9.1, "centre_eV": -2.8, "lower_mark_eV": -5.4, "upper_mark_eV": -1.1}, "P 3p": {"electrons_per_atom": 1.0, "centre_eV": -6.12, "lower_mark_eV": -7.7, "upper_mark_eV": -2.6}, "O 2p": {"electrons_per_atom": 5.1, "centre_eV": -4.05, "lower_mark_eV": -7.7, "upper_mark_eV": -1.2}}, "states_at_the_fermi_level_per_eV_per_atom": 0.24, "mean_states_per_eV_per_atom_in_ranges_from_the_fermi_level": {"−1.5 to 0 eV": 0.55, "−0.3 to 0 eV": 0.24, "0 to 0.3 eV": 0.18, "0 to 1.5 eV": 0.18}, "shares_at_the_fermi_level_percent": {"Cu 3d": 58, "O 2p": 37, "P 3p": 1, "the rest": 4}, "states_at_the_fermi_level_per_eV_per_atom_of_its_element": {"Cu 3d": 0.67, "P 3p": 0.01, "O 2p": 0.14}}, "structure": {"cell": {"a": 11.814, "b": 12.13, "c": 6.651, "beta": 116.85}, "sites": [["Cu", "4e", 0, 0.0026, 0.25], ["Cu", "4e", 0, 0.7561, 0.25], ["Cu", "8f", 0.2193, 0.3425, 0.6354], ["P", "4e", 0, 0.2177, 0.25], ["P", "8f", 0.2348, 0.3873, 0.126], ["O", "8f", 0.0425, 0.2853, 0.4643], ["O", "8f", 0.099, 0.1285, 0.2548], ["O", "8f", 0.1208, 0.1134, 0.8238], ["O", "8f", 0.1587, 0.3336, 0.8922], ["O", "8f", 0.1904, 0.498, 0.6357], ["O", "8f", 0.2246, 0.3134, 0.3077]], "relaxed_in": "r²SCAN", "starting_structure": "a calculated one from the Materials Project"}, "ground_state": {"method": "r²SCAN", "program": "our DFT code", "energy_above_hull_meV_per_atom": 47, "magnetic_order": "ferrimagnetic"}, "notes_on_the_results": {"notes": ["Within 1.5 eV of the Fermi level the density of states, per eV and atom and averaged over about 0.1 eV, is highest (1.00) at −1.20 eV. Within 1.5 eV of the Fermi level it is lowest (0.005) at the upper end of that range."]}, "run_times": {"this_property": ["Our DFT code, r²SCAN single point with density of states (38 atoms, 150 k-points, 891-point k-mesh for the density of states, spin-polarised): 5.8 min on 16 vCPUs (AMD EPYC)."]}}